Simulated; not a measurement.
{"material": "P4/nmm LaOF(100) on Im-3m Ta(110)", "what": "A dielectric film's permittivity, and the inverse capacitance of its ideal interface, calculated in r²SCAN+rVV10", "check_against_measurements": "The interface capacitance from this method failed its check against measurements, so it is only an ideal, abrupt interface's and shouldn't be taken for a real device's. On six measured capacitors it did worse than guessing, being about 60 m²/F too low for two of amorphous Al₂O₃, for which sapphire stood in, and from 7 too low to 9 too high for the others. The permittivities were far better than guessing, but also missed the bars that were set beforehand: the static one through a few crystals with soft modes, and the electronic one narrowly.", "cell": {"method": "Both lattices are from r²SCAN+rVV10 in VASP, and the electrode is strained to fit the film. This is the pair's smallest fit, whose faces needn't be those that would grow. The learned potential PET-MAD, with D3's dispersion, relaxed 32 placings and chose the endings and how the two lie. r²SCAN+rVV10 in our DFT code then relaxed the stack to 0.01 eV/Å, within any symmetry that it nearly had, and with the electrode's last 3 Å held where that potential left it. The DFT runs have no spin. It wasn't searched for unstable modes, and nothing tests whether the two would react.", "film": {"bulk_lattice_lengths_A": [4.059, 4.059, 5.797], "atoms": 66, "thickness_between_outer_atoms_A": 20.5, "plane_at_the_interface_before_relaxing": "2 La and 2 O and 2 F"}, "electrode": {"bulk_lattice_lengths_A": [3.294, 3.294, 3.294], "atoms": 30, "thickness_between_outer_atoms_A": 9.5, "plane_at_the_interface_before_relaxing": "6 Ta", "strain_in_the_plane": "+1.6% and +0.6%"}, "shortest_distance_across": "1.91 Å, from the electrode's Ta to the film's O"}, "definitions": "The permittivity is along the film's normal. For a film of thickness t, 1/C per area is t/(ε ε₀) plus this one interface's inverse capacitance, and a capacitor's other interface adds its own. t counts from where the film would begin if all its atoms had the density of its middle, and each Å by which that plane is moved into the film adds 11.29/ε m²/F. A negative value only means that the film acts thinner than t. The added oxide thickness is the same quantity in Å of SiO₂. The electrode's imperfect screening is included. A small part of that, the Fermi level's rise within its bands, was worked out from its levels outside the program. Here t counts from 1.12 Å above the electrode's highest atom. Our DFT code's own output counts t from the input's dielectric_boundary, midway between the two sides, and lacks that small part, so it prints another value.", "with_relaxed_ions": {"method": "r²SCAN+rVV10, on 5×3 k-points with 0.15 eV of Gaussian smearing. A charged sheet over the film draws in 3×10¹² electrons per cm², and the values come from a straight line through the potential's change in the film. The ions relax in its field, at 0 K, with the film free along its normal and in shear but clamped in its plane. Constant forces cancel those that the first relaxation left.", "program": "Our DFT code (PAW, 500 eV)", "known_error": "The permittivity was a median of 4% from measurements at room temperature, on 39 crystals, but four of the five measured above 30 came out 18 to 110% too high. The inverse capacitance failed its check, and in trials on about 40 stacks a thicker film, a tighter relaxation or an electrode's finer k-mesh moved it by up to 0.8 m²/F, but for one that then fell into another structure.", "errors_from_the_lines_bend_and_any_leak_alone": {"permittivity": 0.02, "inverse_capacitance_m2_per_F": 0.009}, "static_permittivity": 15.0, "inverse_interface_capacitance_m2_per_F": -1.2, "added_oxide_thickness_A": -0.4}, "with_frozen_ions": {"method": "r²SCAN+rVV10, on 5×3 k-points with 0.15 eV of Gaussian smearing. A charged sheet over the film draws in 3×10¹² electrons per cm², and the values come from a straight line through the potential's change in the film. The ions are frozen.", "program": "Our DFT code (PAW, 500 eV)", "known_error": "The permittivity was 5% too high on average, against 36 measured crystals. This inverse capacitance wasn't compared with measurements. A k-mesh twice as fine moved it by up to 0.3 m²/F on ten electrodes. VASP repeated it within 0.5 on five of the six stacks that had a value in both codes.", "errors_from_the_lines_bend_and_any_leak_alone": {"permittivity": 0.003, "inverse_capacitance_m2_per_F": 0.03}, "electronic_permittivity": 3.55, "inverse_interface_capacitance_m2_per_F": -1.9, "added_oxide_thickness_A": -0.6}, "bulk_crystal": {"method": "The dielectric response of the film's bulk crystal in r²SCAN+rVV10, along the film's normal, at 0 K and in a fixed cell", "program": "our DFT code", "known_error": "Against measurements, the electronic value was 5% too high on average (41 crystals). The static one was a median of 5% off (43), but up to 60% too high where a mode is soft, and over three times too high in rutile.", "pressure_at_this_lattice_GPa": 0.3, "static_permittivity": 14.9, "electronic_permittivity": 3.55}, "structure": {"about": "As relaxed above. The first 66 atoms are the film's.", "cell_in_the_plane_A": [[0.0, 5.797], [-8.117, 0.0]], "symbols": "La O F La O F La O F La O F La O F La O F La O F La O F La O F La O F La O F La O F La O F La O F La O F La O F La O F La O F La O F La O F La O F La O F Ta Ta Ta Ta Ta Ta Ta Ta Ta Ta Ta Ta Ta Ta Ta Ta Ta Ta Ta Ta Ta Ta Ta Ta Ta Ta Ta Ta Ta Ta", "positions_A": "-1.75 1.63 37.79; -3.78 0.49 37.91; -3.78 3.23 37.86; -3.78 4.90 36.00; -1.75 0.37 35.92; -1.75 3.24 35.90; -1.75 1.59 33.85; -3.78 6.13 33.89; -3.78 3.23 33.89; -3.78 4.87 31.87; -1.75 0.33 31.85; -1.75 3.22 31.85; -1.75 1.57 29.81; -3.78 0.32 29.82; -3.78 3.22 29.82; -3.78 4.86 27.79; -1.75 0.32 27.79; -1.76 3.22 27.78; -1.76 1.57 25.76; -3.78 0.32 25.75; -3.79 3.22 25.74; -3.79 4.86 23.70; -1.76 0.32 23.72; -1.73 3.23 23.76; -1.76 1.60 21.73; -3.81 0.32 21.65; -3.76 3.21 21.77; -3.73 4.93 19.57; -1.76 0.42 19.72; -1.85 3.33 19.81; -1.63 1.73 17.78; -3.67 0.42 17.38; -3.65 3.19 17.65; -5.81 1.63 37.79; -7.84 0.49 37.91; -7.84 3.23 37.86; 0.28 4.90 36.00; -5.81 0.37 35.92; -5.81 3.24 35.90; -5.81 1.59 33.85; 0.28 6.13 33.89; -7.84 3.23 33.89; 0.28 4.87 31.87; -5.81 0.33 31.85; -5.81 3.22 31.84; -5.81 1.58 29.81; 0.28 0.32 29.82; 0.28 3.22 29.82; 0.28 4.86 27.79; -5.81 0.32 27.78; -5.81 3.22 27.79; -5.81 1.58 25.75; 0.28 0.32 25.75; 0.28 3.22 25.76; 0.28 4.86 23.73; -5.81 0.33 23.71; -5.83 3.21 23.71; -5.82 1.57 21.68; -7.82 0.29 21.67; -7.83 3.23 21.69; 0.24 4.82 19.66; -5.83 6.08 19.53; -5.56 3.28 19.77; -5.64 1.77 17.76; -0.66 5.22 17.41; -7.72 2.41 18.83; -3.59 0.24 6.00; -4.94 5.07 8.18; -3.57 0.22 10.52; -4.92 5.05 12.81; -3.63 0.21 15.38; -6.29 1.20 6.00; -7.64 0.24 8.18; -6.27 1.20 10.47; -7.69 0.22 12.77; -6.33 1.13 14.84; -0.88 2.17 6.00; -2.23 1.20 8.18; -0.88 2.16 10.48; -2.28 1.19 12.77; -0.95 2.16 14.83; -3.59 3.13 6.00; -4.94 2.17 8.18; -3.60 3.14 10.51; -4.93 2.18 12.77; -3.65 3.16 15.07; -6.29 4.10 6.00; -7.64 3.14 8.18; -6.30 4.12 10.47; -7.63 3.14 12.74; -6.32 4.05 14.95; -0.88 5.07 6.00; -2.23 4.10 8.18; -0.89 5.06 10.51; -2.25 4.10 12.86; -0.79 5.10 15.50"}, "run_times": ["structure search with the learned potential PET-MAD and D3 (96 atoms): 113 s on 16 vCPUs (AMD EPYC).", "r²SCAN+rVV10 relaxation of the stack in our DFT code (96 atoms): 992 s on 16 vCPUs (AMD EPYC).", "r²SCAN+rVV10 gating of the stack with frozen ions in our DFT code (96 atoms): 801 s on 16 vCPUs (AMD EPYC).", "r²SCAN+rVV10 gating of the stack with relaxed ions in our DFT code (96 atoms): 2,442 s on 32 vCPUs (AMD EPYC).", "r²SCAN+rVV10 dielectric response of the bulk crystal in our DFT code (6 atoms): 29 s on 16 vCPUs (AMD EPYC)."]}